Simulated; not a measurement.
{"formula": "YOF", "space_group": "P2_1/c", "property": "point defect", "of": {"defect": "O vacancy"}, "method": {"name": "DD-RSH-CAM supercell at one k-point, with the atoms held where r²SCAN left them after a search in PBEsol, and corrected for its size", "program": "VASP 6.6.1, with our DFT code for the band gap and the permittivities, and pydefect 0.10.1 for the correction", "known_error": "Seven anion vacancies' levels were 0.2 eV from measured ones on average."}, "notes": ["Charges from +2 to −4 were calculated, in a supercell of 72 atoms whose images lie 10.2 Å apart. There, at one mean-value k-point, away from Γ, VASP relaxed 16 defect structures with PBEsol, and then, with r²SCAN, the best at each charge that the defect held. A relaxation stops, often at its first step in the second functional, once it is predicted to gain under 4 meV more in the first or 8 meV in the second, and that gain is counted. One that runs out of steps may have up to 50 meV left. The size correction (after Kumagai and Oba) uses a static permittivity of 7.5 to 11.3 by axis.", "The remaining notes are on the crystal's structure and ground state.", "The gap in r²SCAN is typically 20 to 30% too narrow, by our tests."], "caution": "Some of these results are doubtful; see the notes after them.", "values": {"host_band_gap_eV": 8.61, "stable_charges": [2, 1, 0, -1, -2], "further_charges_may_be_stable": true, "transition_levels": [{"charges": "+2/+1", "above_valence_band_eV": 4.7, "below_conduction_band_eV": 3.91}, {"charges": "+1/0", "above_valence_band_eV": 5.78, "below_conduction_band_eV": 2.83}, {"charges": "0/-1", "above_valence_band_eV": 7.66, "below_conduction_band_eV": 0.95}, {"charges": "-1/-2", "above_valence_band_eV": 7.89, "below_conduction_band_eV": 0.72}]}, "structure": {"cell": {"a": 5.607, "b": 5.502, "c": 5.596, "beta": 99.7}, "sites": [["Y", "4e", 0.1953, 0.0245, 0.2863], ["O", "4e", 0.036, 0.7478, 0.51], ["F", "4e", 0.4468, 0.1868, 0.6422]], "relaxed_in": "r²SCAN", "starting_structure": "a calculated one from the Alexandria database"}, "ground_state": {"method": "r²SCAN", "program": "our DFT code", "energy_above_hull_meV_per_atom": 6, "magnetic_order": "none"}, "notes_on_the_results": {"notes": ["VASP then ran DD-RSH-CAM on seven of the defect's structures and on the perfect cell, with the atoms held. Those are the states that were stable in r²SCAN or might become so, and the hybrid hasn't tested any other charge. The valence-band top is the perfect cell's highest level, moved by r²SCAN's step from its k-point to the true top, and the gap of 8.6 eV is DD-RSH-CAM's by our DFT code. DD-RSH-CAM's share of exact exchange falls from 100% at short range to 33% at long range, which is the inverse of the crystal's electronic permittivity, and is half way between at 0.3 Å.", "The study in r²SCAN has these doubts. A charge more negative than −2 would be unusual for this defect, and isn't counted. With the Fermi level at the valence-band top, F on O's site and a distant vacancy of F together cost 0.8 eV less, so there this vacancy may turn into such a pair. Whether a charge more negative than −2 is stable isn't known, since that turns on an energy that this method can't give. The hybrid ran only on its structures, so a level beside a charge of −3 isn't settled here either.", "As the Fermi level rises through the gap, the defect's charge seems to go from +2 to +1, then 0, then −1, then −2, then −3, then −4. (+2/+1) lies 4.70 eV above the valence-band top and 3.91 eV below the conduction-band bottom. (+1/0) lies 5.78 eV above the valence-band top and 2.83 eV below the conduction-band bottom. (0/−1) lies 7.66 eV above the valence-band top and 0.95 eV below the conduction-band bottom. (−1/−2) lies 7.89 eV above the valence-band top and 0.72 eV below the conduction-band bottom. (−2/−3) isn't settled, and came out 8.24 eV above the valence-band top and 0.36 eV below the conduction-band bottom. (−3/−4) isn't settled, and came out 8.45 eV above the valence-band top and 0.16 eV below the conduction-band bottom.", "Counting from the valence-band top, the study from r²SCAN's energies, in HSE06's gap of 6.7 eV, has (+2/+1) at 3.32 eV; (+1/0) at 4.41 eV; (0/−1) at 6.09 eV; (−1/−2) at 6.29 eV; (−2/−3) at 6.63 eV. That puts (+2/+1) 3.33 eV, (+1/0) 2.25 eV, (0/−1) 0.57 eV, (−1/−2) 0.36 eV and (−2/−3) 0.03 eV below HSE06's conduction-band bottom. Not all of that study's levels are settled.", "At a charge of +2, its 4 nearest Y (at first 2.23 to 2.28 Å away) move about 0.25 Å outwards. At a charge of +1, with one unpaired electron and 81% of the atoms' spin on four Y, its 4 nearest Y (at first 2.23 to 2.28 Å away) move about 0.1 Å outwards. At a charge of 0, its 4 nearest Y (at first 2.23 to 2.28 Å away) move by under 0.05 Å on average. At a charge of −1, with one unpaired electron and 77% of the atoms' spin on three Y, its 4 nearest Y (at first 2.23 to 2.28 Å away) move about 0.05 Å inwards. At a charge of −2, its 4 nearest Y (at first 2.23 to 2.28 Å away) move about 0.05 Å inwards.", "That near the conduction-band bottom, and at so high a charge, (−3/−4) may not lie in the gap at all, given the error of the correction for the cell's size. At a charge of −3 or −4 the defect has more electrons than its kind usually holds. The extra electrons may be trapped on the host's atoms beside it, and no run shows whether they would be lower if trapped far away.", "The charge −1 is stable by only 0.11 eV, which is within this method's error, so it may not be stable at all. In the study in r²SCAN, the last electron at a charge of −1 and −2 is bound hardly more deeply, if at all, than one that traps itself in the perfect crystal, which gains 0.60 eV with its self-interaction avoided. So it may belong or pass to the host, and those charges may not be stable. In our tests on nine oxides of Zn, Cd or main-group metals, DD-RSH-CAM's gap was always wider than the measured one, by 0.7 eV on average. So this gap may be too wide, and levels may lie nearer one edge or both than is given.", "The remaining notes are on the crystal's structure and ground state.", "The crystal lies 6 meV per atom above another structure of this formula, a measured one (COD 2106385) in space group R-3m."]}, "run_times": {"this_property": ["Our DFT code, r²SCAN DFPT permittivity and Born charges with their ground state (12 atoms, 60 k-points, further k-points of its own for the field's response): 5 s on 16 vCPUs (AMD EPYC).", "Our DFT code, RPA@r²SCAN dielectric matrix at one q-point with its ground state (12 atoms, 4 k-points, 710 empty bands, 150 eV screening cutoff): 12 s on 16 vCPUs (AMD EPYC).", "Our DFT code, DD-RSH-CAM single point (12 atoms, 36 k-points): 38 s on 16 vCPUs (AMD EPYC).", "Our DFT code, DD-RSH-CAM's screened stand-in single point with band energies (12 atoms, 36 k-points, bands at 5 k-points): 68 s on 16 vCPUs (AMD EPYC).", "Our DFT code, r²SCAN single point (12 atoms, 60 k-points): 8 s on 4 vCPUs (AMD EPYC).", "Our DFT code, HSE06 single point with band energies (12 atoms, 36 k-points, bands at 5 k-points): 42 s on 16 vCPUs (AMD EPYC).", "Our DFT code, r²SCAN single point with band energies (12 atoms, 126 k-points, bands at 4 k-points): 10 s on 4 vCPUs (AMD EPYC).", "Our DFT code, r²SCAN DFPT Γ-point phonons, permittivity and Born charges with their ground state (12 atoms, 60 k-points, further k-points of its own for the field's response): 19 s on 16 vCPUs (AMD EPYC).", "pydefect, finite-size charge corrections, 26 runs: 2 to 3 s each on 4 vCPUs, summing to 75 s.", "Its runs, timed or not, include those on the perfect crystal, and the semilocal search for the defect's structures."]}}